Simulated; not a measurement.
{"formula": "TlOsO3", "space_group": "R-3", "property": "band gap", "method": {"name": "HSE06, without phonons or spin–orbit coupling", "program": "dft", "known_error": "In our one test on a magnet of a 4d or 5d metal HSE06's gap was about 2 eV wider than the measured one, and in 44 magnetic insulators of 3d metals it missed by 0.7 eV on average."}, "notes": ["HSE06's band edges were sought on its k-mesh, at points where the ground state's bands lie at or near their edges, and where its own levels pointed to a narrower gap. So a place that symmetry doesn't fix is usually taken from those bands, and is only rough.", "Spin–orbit coupling, which is left out, may change this gap.", "Coordinates of k are in the reciprocal axes of the conventional cell.", "The remaining notes are on the crystal's structure and ground state.", "The crystal lies 50 meV per atom above another structure of this formula, one built by analogy with a form of TlNbO₃, in space group Cc.", "The magnetic orders were compared without spin–orbit coupling, which is strong on Os, and can change which is lowest.", "r²SCAN+rVV10 can choose the wrong magnetic order, or give one to a crystal that really has none."], "values": {"band_gap_eV": 1.97, "gap_type": "indirect", "valence_top_at": "Γ", "conduction_bottom_at": "near k = (0.57, −0.21, 0.21)", "least_direct_gap_eV": 2.04, "least_direct_gap_at": "Γ", "band_gap_with_spin_orbit_eV": null}, "structure": {"cell": {"a": 5.313, "c": 19.95}, "sites": [["Tl", "6c", 0, 0, 0.1259], ["Os", "6c", 0, 0, 0.3334], ["O", "18f", 0, 0.3821, 0.9477]], "relaxed_in": "r²SCAN+rVV10", "starting_structure": "a calculated one, made by putting other elements into a structure from the Materials Project or the Crystallography Open Database and relaxing it with the learned potential PET-OMat"}, "ground_state": {"method": "r²SCAN+rVV10", "program": "dft", "energy_above_hull_meV_per_atom": 50, "band_gap_eV": 1.12, "band_gap_with_spin_orbit_eV": 0.81, "magnetic_order": "antiferromagnetic"}, "notes_on_the_results": {"notes": ["HSE06 with spin–orbit coupling isn't set up here for magnets. The change that the coupling makes in r²SCAN+rVV10 would leave a gap of 1.66 eV, but what it does to this partly filled shell there needn't hold in HSE06."]}, "run_times": {"this_property": ["HSE06 single point with band energies (10 atoms, 50 k-points, bands at 9 k-points, spin-polarised): 80 s on 16 vCPUs (Intel Xeon)."]}}